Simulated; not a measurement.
{"formula": "MnSeS", "space_group": "C2/m", "property": "plasma frequency and Fermi velocity", "method": {"name": "r²SCAN+rVV10", "program": "The DFT code and BoltzTraP2 26.3.1", "known_error": "In our tests on 28 metals, its plasma frequencies missed the measured ones by 13% in the median and were mostly too high, most of all in the magnets Fe and FeSn, at 1.7 and 2.6 times the measured."}, "notes": ["BoltzTraP2 interpolated the bands from 1231 irreducible k-points. The sums over the Fermi surface are at 300 K, without spin–orbit coupling. The plasma frequency is Drude's, unscreened. All electrons are taken to have one mean free path λ, which isn't calculated. Correlations that make electrons heavier are left out.", "These are the figures of the magnetic order that is given, and can change much with that order.", "The remaining notes are on the crystal's structure and ground state.", "Without a U, r²SCAN+rVV10 can turn an insulating sulfide or selenide with moments into a metal, as r²SCAN did GaV₄S₈ in our tests, though most such metals had no gap in HSE06 either.", "r²SCAN+rVV10 can give a metal moments that are too large, or that the real one lacks, and can choose the wrong order.", "r²SCAN's large moments on Mn made several metals' volumes over 5% too large in our tests."], "caution": "Some of these results are doubtful; see the notes after them.", "structure": {"cell": {"a": 11.991, "b": 3.432, "c": 5.965, "beta": 98.38}, "sites": [["Mn", "2a", 0, 0, 0], ["Mn", "2d", 0, 0.5, 0.5], ["Se", "4i", 0.1235, 0, 0.3704], ["S", "4i", 0.3943, 0, 0.138]], "relaxed_in": "r²SCAN+rVV10", "starting_structure": "a calculated one from the Alexandria database"}, "values": {"plasma_frequency_eV": 1.01, "rms_fermi_velocity_1e5_m_per_s": 2.62, "resistivity_times_mean_free_path_1e-16_ohm_m2": 130, "lowest_plasma_frequency_eV": 0.76, "highest_plasma_frequency_eV": 1.24, "resistivity_times_mean_free_path_along_best_axis_1e-16_ohm_m2": 89.8, "resistivity_times_mean_free_path_along_worst_axis_1e-16_ohm_m2": 217, "spin_polarisation_of_current_percent": 94}, "ground_state": {"method": "r²SCAN+rVV10", "program": "dft", "energy_above_hull_meV_per_atom": 10, "magnetic_order": "ferromagnetic", "kind_of_order_is_decided_in_this_method": false}, "notes_on_the_results": {"notes": ["The plasma frequency is 1.24 eV along b, 0.98 along c and 0.76 normal to the bc plane, with a root mean square of 1.01.", "The resistivity times λ is 89.8 × 10⁻¹⁶ Ω m² along b, 138 along c and 217 normal to the bc plane, with a harmonic mean of 130.", "The mean plasma frequency is 1.00 eV for the majority spin and 0.18 eV for the minority spin, which add in squares. In these sums the two spins have 0.11 and 0.00 states per eV and atom. With one relaxation time, the current's spin polarisation is 94%, in favour of the majority spin.", "In this method it has few carriers, whose number rests on a slight overlap of the bands, so these figures are only rough.", "The remaining notes are on the crystal's structure and ground state.", "The magnetic order is undecided, since the lowest states are too close to rank with confidence."]}, "run_times": {"this_property": ["r²SCAN+rVV10 single point with band energies, 6 runs (6 atoms, 960 k-points, spin-polarised): from 18 s (bands at 516 k-points) to 34 s (bands at 615 k-points) on 16 vCPUs (AMD EPYC), summing to 2.5 min.", "BoltzTraP2, band interpolation and Boltzmann transport, 3 runs (6 atoms, 9 bands): from 4 s (180 irreducible k-points) to 11 s (1,231 irreducible k-points) on 4 vCPUs (AMD EPYC), summing to 20 s.", "Together these used 41 vCPU-minutes."]}}